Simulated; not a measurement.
{"formula": "La2W2O9", "space_group": "P-1", "property": "barrier to an ion's migration", "of": {"ion": "La", "charge": 3, "mechanism": "vacancy", "path": "the easiest that leads in all three directions"}, "method": {"name": "r²SCAN in a supercell, on paths from nudged elastic bands in the learned potential PET-MAD", "program": "The DFT code, with UPET 0.3.1 and ASE 3.30 for the paths", "known_error": ""}, "notes": ["The barrier is the least energy, above the lowest form of one isolated vacancy, at which the hops that were found join into one network in three directions. The energy to make the vacancy, its binding to other defects, and zero-point motion are left out.", "The supercell has 52 atoms and repeats every 8.4 Å, with the crystal's lattice held. The vacancy is made by removing La³⁺, against a uniform background charge, so no polaron goes with it. A real vacancy may take a lower charge than that.", "The potential's own figures come from structures that the learned potential PET-MAD relaxed and DFT didn't. The potential was trained on r²SCAN, and has no notion of charge.", "The limiting hop is that of DFT's path, and needn't be the one that sets the potential's own barrier.", "Within one search, any second potential only recalculates the energies, with no atom moved, and its figures aren't given here.", "An element's sites are numbered in the order in which the structure lists them.", "The search follows a limited number of forms and hops, and can miss a lower path.", "Fixed settings of the search for hops, unless a run says otherwise: BFGS relaxes the defect's forms to 0.015 eV/Å or for 150 steps, whichever comes first. Each hop is first relaxed halfway along, in up to 5 of the roomiest ways past the atoms in between. Only hops that may bear on a barrier, and a few more, get a band, by one of those ways. Another way gets one only if its middle lies below that band's top, so a lower way can be missed. A band starts with 5 to 9 images between its ends, and has springs of 1 eV/Å² and the improved tangent. FIRE moves it to 0.3 eV/Å or for 25 steps, and then, with its top image climbing and looser limits for the others, to 0.04 eV/Å or for 80 steps. A band that passes a resting place is split there. A top image that hasn't settled is then moved on its own, by BFGS. A hop is given up if its ends relax to other places, if over 0.12 eV/Å is left on its top image, or if an atom jumps over 2.2 Å between images. In a larger cell BFGS relaxes each form and saddle to 0.01 eV/Å or for 110 steps, with a saddle kept from moving along its unstable mode, or along its band if none is found. It counts as lost there if its fastest atom's distance to one of its 4 nearest neighbours changes by over 0.3 Å. Any band still running 120 minutes into the search is stopped, and so is any relaxation at 180 minutes.", "Fixed settings of the denser bands in PET-MAD: up to 12 hops that still have no saddle, and may decide the easiest path or the barrier that was asked for, get such bands from two starts, and keep the lower. Those have 7 to 35 images between their ends, whatever number the run has set, and springs of 5 eV/Å². FIRE moves them whole for up to 250 steps, and only then do their top images climb, by BFGS. They are given up 220 minutes into the search, and in this potential the search's other two limits on time are 180 minutes longer than usual.", "Fixed settings of DFT's correction of a hop: it takes up to 10 quasi-Newton steps, which start from the potential's force constants and move no atom over 0.2 Å. They end once the next is predicted to change the energy by under 0.02 eV, or 0.06 after the last that is allowed, and that change is added. A saddle whose first forces reach 0.15 eV/Å (rms) is also tested by a step off it, if any step is left.", "The values leave out spin–orbit coupling.", "The remaining notes are on the crystal's structure and ground state.", "In a wide-gap oxide of Ti, V, Nb, Ta, Mo or W, the gap in r²SCAN is typically 0 to 15% below the measured edge of absorption, by our tests."], "caution": "Some of these results are doubtful; see the notes after them.", "values": {"barrier_in_all_three_directions_eV": 3.21, "hops_calculated_in_DFT": [{"between": "La2 and La2", "length_Å": 4.01, "saddle_above_the_lowest_form_eV": 1.95}, {"between": "La1 and La2", "length_Å": 3.97, "saddle_above_the_lowest_form_eV": 2.63}, {"between": "La1 and La2", "length_Å": 4.07, "direction": "along [2 −1 0]", "saddle_above_the_lowest_form_eV": 2.98}, {"between": "La1 and La2", "length_Å": 4.32, "saddle_above_the_lowest_form_eV": 3.17}, {"between": "La1 and La1", "length_Å": 4.13, "saddle_above_the_lowest_form_eV": 3.21}], "energy_above_the_lowest_form_eV": {"La1": 0.0, "La2": 0.38}, "neighbours_of_the_moving_ion": {"at_the_limiting_saddle": "4 O at 2.21 to 2.27 Å", "nearest_other_atom_there": "O at 3.53 Å", "nearest_O_there_had_they_not_moved": "1.67 to 2.17 Å", "nearest_O_when_it_is_on_its_lattice_site": "10 at 2.52 to 2.93 Å"}, "by_the_learned_potential_alone": {"barrier_in_all_three_directions_without_size_correction_eV": null, "energies_along_the_limiting_hop_without_size_correction_eV": [0.99, 1.25, 1.97, 3.2, 4.0, 3.28, 2.01, 1.26, 1.0], "limiting_hop_bows_by_Å": 0.2}}, "structure": {"cell": {"a": 7.048, "b": 7.292, "c": 7.304, "alpha": 70.42, "beta": 83.41, "gamma": 84.98}, "sites": [["La", "2i", 0.124, 0.4123, 0.2708], ["La", "2i", 0.3427, 0.8486, 0.742], ["W", "2i", 0.2219, 0.9385, 0.2711], ["W", "2i", 0.3435, 0.3543, 0.7971], ["O", "2i", 0.0091, 0.0955, 0.2288], ["O", "2i", 0.1581, 0.7459, 0.4909], ["O", "2i", 0.1545, 0.354, 0.65], ["O", "2i", 0.1818, 0.5282, 0.9038], ["O", "2i", 0.2275, 0.8181, 0.0887], ["O", "2i", 0.3127, 0.0899, 0.4166], ["O", "2i", 0.3564, 0.1973, 0.0544], ["O", "2i", 0.4786, 0.4649, 0.292], ["O", "2i", 0.4873, 0.1542, 0.7233]], "relaxed_in": "r²SCAN", "starting_structure": "a measured one from the Crystallography Open Database"}, "ground_state": {"method": "r²SCAN", "program": "dft", "energy_above_hull_meV_per_atom": 0, "magnetic_order": "none"}, "notes_on_the_results": {"notes": ["As the potential relaxes it in this supercell, without DFT, the vacancy is lowest at La2. It is 0.99 eV higher at La1.", "The potential, which knows no charge, moves atoms of another element by over 0.7 Å, so DFT also started the charged vacancy without that move. From both starts DFT left those atoms in the same places, to within 0.6 Å, though these needn't be where the potential put them.", "The potential's figures are counted from its own lowest form, which it puts 0.99 eV below the one that is lowest in r²SCAN.", "The barrier isn't corrected for the strain between the defect and its periodic copies, which is often worth 0.1 eV. The potential's correction, from a cell of 312 atoms (16.2 Å), wasn't applied, since the potential misses r²SCAN's energy for a form or saddle here by over 0.2 eV. By a sum over point charges, the charge's interaction with its copies makes the barrier too high by about 3.1 eV divided by the static permittivity, which wasn't calculated.", "On the potential's vacancy and saddle, r²SCAN found forces of 0.36 eV/Å (rms). Relaxing them in r²SCAN moved atoms by up to 0.11 Å. That took 2 steps for the vacancy and 1 step for the saddle.", "Of 10 candidate hops, the potential has a finished band for 7. The search dropped 3 of the 10 beforehand, for lying over about 5 eV halfway or for sliding to another resting place. With no correction for the cell's size, it has the limiting hop's top at 4.00 eV. The lowest hops that this calculation left to the potential are one from La1 to La1, of 4.26 Å, with its top at 4.10 eV; one from La1 to La2, of 4.66 Å, at 4.18 eV.", "The easiest path, which crosses the crystal along a, takes 3.03 eV, by a calculation that rests partly on structures which only the potential relaxed.", "The potential's own barrier has no value, since the vacancy's forms shift against each other by 4.11 eV between supercells of 52 and 312 atoms. Taken as they stand, its energies give 4.02 eV in this supercell. The potential's own barrier is rough, as any over 3 eV is, since a potential learns few cells that are so squeezed."]}, "run_times": {"this_property": ["The learned potential PET-MAD, relaxations and nudged elastic bands for a vacancy's hops, then single points of the smaller cell in PET-OMat (51 atoms, at least 7 paths, minima and saddles relaxed again with 311 atoms): 18 min on 16 vCPUs (Intel Xeon).", "The learned potential PET-MAD, finite-difference Hessian to precondition DFT's steps, 8 runs (51 atoms): 31 to 57 s each on 4 vCPUs, summing to 4.9 min.", "r²SCAN single point, 28 runs (51 atoms, 1 k-point, charged cell): 10 to 25 s each on 4 vCPUs (AMD EPYC), summing to 7.0 min.", "r²SCAN single point, 11 runs (51 atoms, 1 k-point, charged cell): 10 to 15 s each on 4 vCPUs (AMD EPYC), summing to 2.1 min.", "Together these used 5.8 vCPU-hours."]}}